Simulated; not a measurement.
{"formula": "Na2Sr3CeS6", "space_group": "C2/m", "property": "relaxed structure and formation energy", "method": {"name": "r²SCAN+rVV10", "program": "dft", "known_error": "On compounds with a large volume per atom in our tests, it missed measured formation enthalpies by 0.06 eV per atom and volumes by 1.7% on average. Its competing phases and elements may have used any of our builds. Put on one zero, their energies agreed within 0.13 meV per atom in nine of ten, but about one magnetic run in fifty ended in another state."}, "notes": ["A learned potential took the relaxation's first steps, and DFT finished it. No distortion of lower symmetry was looked for, except any that an order of spins or orbitals brings, so the crystal may be unstable against one.", "The hull is built from a list of measured and predicted phases of these elements, in the same method. Most of those were relaxed by a learned potential and then loosely by DFT, which in a few left the potential's cell as it was.", "A label such as Sr1 counts that element's sites, in the structure's order.", "The formation energy is relative to bcc Na, fcc Sr (ferromagnetic in r²SCAN+rVV10, unlike the real metal; the moments lower that metal by about 8 meV per Sr atom), fcc Ce and orthorhombic S₈.", "Our list of phases has no other structure of this formula, so none was compared.", "r²SCAN leaves the 4f electron of trivalent Ce at the Fermi level, which can make an insulator a metal. A partly filled 4f shell has several states in r²SCAN, and a calculation can end in one that is up to 0.1 eV per atom above the lowest.", "The gap in r²SCAN+rVV10 is typically 20 to 30% too narrow, by our tests."], "caution": "Some of these results are doubtful; see the notes after them.", "values": {"formation_energy_eV_per_atom": -2.114, "energy_above_hull_meV_per_atom": 26, "cohesive_energy_eV_per_atom": 4.69, "band_gap_eV": 1.37, "gap_is_direct": false, "least_direct_gap_eV": 1.38, "density_g_per_cm3": 3.55, "volume_Å3_per_atom": 25.03, "magnetic_order": "none", "dimensions_of_bonding": 3, "is_polar": false, "nearest_neighbours_Å": {"Ce–S": 2.75, "Na–S": 2.93, "Sr–S": 2.93}, "neighbours": {"Na": "6 S (4 at 2.93 and 2 at 2.95 Å) [NaS₆ octahedron, angles 83 to 94°]", "Sr1": "6 S (4 at 2.93 and 2 at 3.09 Å) [SrS₆ octahedron, angles 84 to 96°]", "Sr2": "6 S (2 at 2.93, 2 at 2.97 and 2 at 3.03 Å) [SrS₆ octahedron, angles 83 to 93°]", "Ce": "6 S (2 at 2.75 and 4 at 2.77 Å) [CeS₆ octahedron]", "S1": "1 Ce at 2.75 Å, 2 Na at 2.93 Å and 3 Sr (2 at 2.97 and 1 at 3.09 Å)", "S2": "1 Ce at 2.77 Å, 2 Na at 2.93 and 2.95 Å and 3 Sr (2 at 2.93 and 1 at 3.03 Å)"}, "lowest_mixture_of_other_formulas": [{"formula": "SrS", "space_group": "Fm-3m", "share_of_atoms": 0.5, "formation_energy_eV_per_atom": -2.489, "structure_is_from": "the Materials Project"}, {"formula": "Na2CeS3", "space_group": "C2/m", "share_of_atoms": 0.5, "formation_energy_eV_per_atom": -1.79, "structure_is_by_analogy": true}], "energy_above_that_mixture_meV_per_atom": 26}, "structure": {"cell": {"a": 7.198, "b": 12.453, "c": 7.111, "beta": 109.54}, "sites": [["Na", "4g", 0, 0.1652, 0], ["Sr", "2c", 0, 0, 0.5], ["Sr", "4h", 0, 0.3279, 0.5], ["Ce", "2b", 0, 0.5, 0], ["S", "4i", 0.2668, 0, 0.2374], ["S", "8j", 0.237, 0.3422, 0.237]], "relaxed_in": "r²SCAN+rVV10", "before_relaxation": {"source": "a calculated one from the Alexandria database", "space_group": "C2/m", "cell": {"a": 7.265, "b": 12.576, "c": 7.174, "beta": 109.67}, "sites": [["Na", "4g", 0, 0.1657, 0], ["Sr", "2c", 0, 0, 0.5], ["Sr", "4h", 0, 0.3285, 0.5], ["Ce", "2b", 0, 0.5, 0], ["S", "4i", 0.2692, 0, 0.2371], ["S", "8j", 0.2362, 0.3433, 0.2387]]}}, "notes_on_the_results": {"notes": ["Through its 6 S, Na shares edges with 3 Na, 6 Sr and 3 Ce, and corners with 6 Sr. Through its 6 S, each Sr shares edges with 4 Na, 6 Sr and 2 Ce, and corners with 4 Na and 2 Ce. Through its 6 S, Ce shares edges with 6 Na and 6 Sr, and corners with 6 Sr.", "No moments survive from a start with parallel spins.", "The band gap is indirect, from Γ to the zone-boundary point k = (0, 1, 0.5). The least direct gap lies at Γ. Here k is in the reciprocal axes of the conventional cell.", "Its Ce comes out tetravalent, with no moment, which is doubtful in a compound without N, O, F or Cl: in our tests Ce was trivalent in all 30 such compounds that had a gap and a measured structure, though most of their formulas ask for that. So the real crystal, if it exists, may have moments on Ce, and then a narrower gap or none, whatever the method's usual error."]}, "run_times": {"relaxation_and_ground_state": ["The learned potential PET-MAD, first guess at the structure, which DFT may not use (12 atoms): 23 s on 4 vCPUs (AMD EPYC).", "r²SCAN+rVV10 single point (12 atoms, 36 k-points, spin-polarised): 23 s on 4 vCPUs (Intel Xeon).", "r²SCAN+rVV10 single point (12 atoms, 135 k-points): 10 s on 16 vCPUs (Intel Xeon).", "r²SCAN+rVV10 relaxation (12 atoms, 36 k-points, 5 steps): 13 s on 16 vCPUs (Intel Xeon).", "r²SCAN+rVV10 single point with band energies (12 atoms, 36 k-points, bands at 84 k-points): 9 s on 16 vCPUs (AMD EPYC).", "r²SCAN+rVV10 single point with band energies (12 atoms, 36 k-points, bands at 21 k-points): 16 s on 4 vCPUs (Intel Xeon).", "Together these used 13 vCPU-minutes."]}}